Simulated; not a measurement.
{"formula": "HfRhAl", "space_group": "Pnma", "property": "optical response and colour of a metal", "method": {"name": "r²SCAN", "program": "dft", "known_error": "In our tests on 21 metals, its reflectance near 633 nm missed the measured one by 4 percentage points in the median, but by 19 to 28 in copper, TiN and AuAl₂, and in an earlier test by 38 in VN."}, "notes": ["The spectrum is that of independent particles, without local fields or spin–orbit coupling. The free electrons' damping isn't calculated, but taken as 0.1 eV. The transitions between bands are smeared by 0.1 eV, and their lifetimes, which would smooth peaks and dips, are left out.", "A reflectance is a flat surface's at normal incidence, and the colour is that of its mirror reflection in daylight. They and ε are means over polarisations. The film is free-standing and has that mean ε, and the sunlight is AM1.5G. The sphere is far smaller than the wavelength, and a value for a range is a mean over photon energy.", "The lowest plasmon is taken as the first energy at which ε₁ rises through zero with an ε₂ under 2, or under 5 if that zero is sharp. The strongest peak of energy loss can lie far higher. Over 8 eV ε₁ often grazes zero, so the plasmon can be many eV wide, and another zero could have counted. Its energy hasn't been tested against measurement."], "structure": {"cell": {"a": 6.316, "b": 4.285, "c": 7.465}, "sites": [["Hf", "4c", 0.0254, 0.25, 0.1807], ["Rh", "4c", 0.2473, 0.25, 0.8887], ["Al", "4c", 0.1432, 0.25, 0.5621]], "relaxed_in": "r²SCAN", "starting_structure": "a calculated one from the Open Quantum Materials Database"}, "values": {"unscreened_plasma_energy_of_free_electrons_eV": 3.66, "least_unscreened_plasma_energy_over_polarisations_eV": 2.9, "polarisation_of_plasmon_and_onset": "along b", "lowest_plasmon_eV": 17.09, "interband_onset_eV": null, "reflectance_percent": {"450 nm": 50, "550 nm": 52, "633 nm": 54, "650 nm": 54}, "permittivity_at_633_nm": {"ε1": 0.77, "ε2": 21}, "interband_ε2": {"0.5 eV": 36, "0.75 eV": 38, "1 eV": 42, "1.25 eV": 33, "1.5 eV": 25, "2 eV": 20, "3 eV": 17, "5 eV": 9.2}, "colour_CIELAB": {"L*": 77, "a*": 1, "b*": 2, "C*": 2}, "sunlight_absorbed_by_an_opaque_piece_percent": 43, "daylight_through_a_10_nm_film_percent": 23, "width_of_hyperbolic_range_eV": 0.0, "absorption_of_a_small_sphere_in_water_um2_per_um3": {"400 to 700 nm": 13, "700 to 1350 nm": 5.0}, "mean_interband_ε2_from_800_to_2500_nm": 35}, "ground_state": {"method": "r²SCAN", "program": "dft", "energy_above_hull_meV_per_atom": 0, "magnetic_order": "none"}, "notes_on_the_results": {"notes": ["The free electrons' plasma energy is 3.66 eV (3.9 along a, 4.1 along b and 2.9 along c). The plasmon is given for light polarised along b, where the crystal conducts best. That polarisation's ε₁ first rises through zero at 1.56 eV, but with an ε₂ of 15 that is too damped to count as a plasmon. The lowest zero that is sharp, or has little loss, is the plasmon at 17.09 eV.", "For light polarised along b, the ε₂ of the transitions between bands is already over 1 at 0.3 eV, the lowest energy that is looked at, so no onset is given. A clear window, in which it stays under 1 just above the plasmon, is looked for only where the plasmon lies under 5 eV.", "At 633 nm, by axis, ε is −8.6 + 25i along a, 1.8 + 14i along b and 9.1 + 24i along c. Depending on the polarisation, it reflects 64% along a, 45% along b and 52% along c, a contrast of 19 points.", "The absorption of a small sphere of it in water has no strong, clear peak between 0.5 and 5 eV, but rises to 53 μm² per μm³ by 5 eV. The sphere's plasmon needs ε₁ near −3.5 and a small ε₂.", "From 0.47 eV to 3.78 eV, ε₁ is negative for one polarisation and positive for another, and that is the widest of several such stretches. But to count as hyperbolic it has to be larger in size than ε₂ in both, and no such range is 0.05 eV wide. Within that stretch it comes nearest at 1.00 eV, where ε is 11 + 56i along a, −19 + 33i along b and 24 + 40i along c."]}, "run_times": {"this_property": ["r²SCAN single point with independent-particle optics (12 atoms, 280 k-points, 140-point k-mesh for the optics, 195 bands, k·p interpolation between the k-points): 3.4 min on 4 vCPUs (Intel Xeon)."]}}